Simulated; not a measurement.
{"formula": "CsLiB2Cl8", "space_group": "R-3", "property": "band gap", "method": {"name": "HSE06, without phonons or spin–orbit coupling, but for the values that name the coupling", "program": "dft"}, "notes": ["HSE06's band edges were sought on its k-mesh, at points where the ground state's bands lie at or near their edges, and where its own levels pointed to a narrower gap. So a place that symmetry doesn't fix is usually taken from those bands, and is only rough.", "Coordinates of k are in the reciprocal axes of the conventional cell."], "values": {"band_gap_eV": 7.71, "gap_type": "indirect", "valence_top_at": "Γ", "conduction_bottom_at": "near k = (0.62, −0.25, 0.27)", "least_direct_gap_eV": 7.74, "least_direct_gap_at": "near k = (0.67, −0.38, 0.33)", "band_gap_with_spin_orbit_eV": 7.67}, "structure": {"cell": {"a": 6.03, "c": 26.511}, "sites": [["Cs", "3a", 0, 0, 0], ["Li", "3b", 0, 0, 0.5], ["B", "6c", 0, 0, 0.2466], ["Cl", "6c", 0, 0, 0.3167], ["Cl", "18f", 0.0044, 0.2954, 0.2242]], "relaxed_in": "r²SCAN+rVV10", "starting_structure": "a calculated one from the Alexandria database"}, "ground_state": {"method": "r²SCAN+rVV10", "program": "dft", "energy_above_hull_meV_per_atom": 16, "band_gap_eV": 6.68, "magnetic_order": "none"}, "notes_on_the_results": {"notes": ["The gap with spin–orbit coupling is HSE06's, less the 0.04 eV that the coupling takes from the gap in r²SCAN on this structure."], "on_the_method": {"known_error": "In our tests on 19 halides to which it gave over 6 eV, HSE06 was 2 eV narrower than the measured gap on average."}}, "run_times": {"this_property": ["HSE06 single point with band energies (12 atoms, 25 k-points, bands at 6 k-points): 21 s on 16 vCPUs (Intel Xeon).", "r²SCAN single point, 2 runs (12 atoms): 5 s (32 k-points) and 17 s (196 k-points) on 4 vCPUs (Intel Xeon).", "r²SCAN single point with band energies, 5 runs (12 atoms, 32 k-points): from 7 s (bands at 15 k-points) to 19 s (bands at 30 k-points) on 4 vCPUs (Intel Xeon), summing to 72 s.", "r²SCAN+SOC single point with band energies (12 atoms, 32 k-points, with a search for the band edges over many further k-points): 10 s on 16 vCPUs (Intel Xeon).", "Together these used 15 vCPU-minutes.", "Of these, the runs added for a study of the band edges with spin–orbit coupling (methods run: r²SCAN, r²SCAN+SOC) used 8.9 vCPU-minutes.", "A calculation may also rest on runs that weren't added for it."]}}